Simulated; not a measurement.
{"title": "On HfF₄(-111), one Hf atom takes 1 Me₂amd in exchange for the surface's halide", "sort": "ligand exchange", "process": "A model of a step in thermal atomic layer etching. Materials and reagents are varied systematically, so this pair needn't be a known or workable etch.", "surface": "HfF₄(-111). The reacting atom is one of the top Hf atoms, chosen for its low coordination. It starts with 6 F as neighbours, of which 2 F are terminal.", "notation": "Each energy is that of its equation's right side less the left, so it's negative where energy is released. What isn't in square brackets is a gas. Me₂amd is N,N'-dimethylacetamidinate.", "series": [{"series": "On fluorides and fluorinated surfaces, a metal atom takes 1 Me₂amd in exchange for the surface's halide", "what_changes": "the surface", "here": "HfF₄(-111)"}, {"series": "On surfaces of HfF₄, a metal atom takes 1 Me₂amd in exchange for the surface's halide", "what_changes": "the face or the site", "here": "HfF₄(-111)"}, {"series": "On HfF₄(-111), one Hf atom takes 1 of an anionic ligand in exchange for the surface's halide", "what_changes": "the ligand", "here": "Me₂amd"}, {"series": "On HfF₄(-111), one Hf atom takes one Me₂amd after another", "what_changes": "their number", "here": 1}], "method": {"slab": "The slab was cut from the crystal, at r²SCAN+rVV10's lattice, as a stoichiometric and nonpolar one whose ending the learned potential PET-MAD chose. Both its sides were relaxed in r²SCAN+rVV10 before its lowest atoms were held. For this record DFT relaxed all but the 69 held atoms of the slab's 195 (Hf₃₉F₁₅₆), in a periodic cell of 12.51 by 15.25 Å at 111° (1.78 nm²) that is 35 Å high.", "dft": "Plane-wave PAW DFT in our DFT code, with a cutoff of 570 eV (around which the plane waves fade out), the Γ point alone, Gaussian smearing of 0.02 eV and a dipole correction. Each gas is one molecule in a box, at the same cutoff. Structures were converged on r²SCAN+rVV10's own forces, to 0.03 eV/Å unless a doubt says otherwise, by our optimiser, in which a learned potential only chooses the next point. Each energy is then a single point with a search for lower electronic states, magnetic ones included. The values in HSE06-D3(BJ), rev-vdW-DF2, RPBE and ωB97M-V are such single points on r²SCAN+rVV10's structures, and not those methods' own minima or saddles. RPBE has no dispersion term, so can put a state that dispersion binds, as it does a large adsorbed molecule, far too high.", "search": "Each changed surface was searched with the potential PET-MAD-S 1.6, learned from r²SCAN without spin, with D3(BJ) added, in 144 to 480 relaxations from random starts, short hot dynamics, ligands placed anew and hops of anions. Only forms in which every ligand is whole and bonded to the reacting atom, and no other metal atom has moved by over 1.6 Å, were counted. Those counts include a deeper search, from new starts and with more moves of anions, for the surface without its Hf atom and 4 F. The vacancy was also searched without the limit on moves, which gained 0.1 eV at most. Molecules' shapes and spins were searched with the learned potential OrbMol-v2. DFT relaxed the lowest one or few of each, and its own lowest is given. A lower form may exist.", "crystal": "The bulk crystal is HfF₄ in the space group C2/c, relaxed in r²SCAN+rVV10, with a 3×3×4 mesh of k-points."}, "known_errors": ["This sort missed our check against the temperatures at which chlorosilanes and TiCl₄ begin to etch fluoride powders, which tests only an order. Over 17 cases, the energy of an atom's whole removal from one flat face in r²SCAN+rVV10 put 28 of 38 like pairs (74%) in the measured order, where the mark was 75% and chance gives 50%. Those cases rest on seven slabs, and no other ligand or sort of surface was tested.", "A search with twice the effort and another seed led DFT to a form of one of the changed surfaces over 0.1 eV lower in 11 of 46 repeated cases (by up to 1.33 eV). Those repeats were made without any deeper search. On halides, slabs with 1.5 to 2.1 times the atoms changed 12 cases' energies by 0.076 eV on average (2.1% of their mean size), and by at most 0.22. VASP, on the same structures and where it found the same total moments, changed 26 cases' energies by 0.035 eV on average (1.3% of their mean size), and by at most 0.18. A finer k-mesh changed 24 cases' energies by 0.007 eV on average (0.2% of their mean size), and by at most 0.08.", "With two or more ligands on the atom, one search alone can miss a far lower form. ", "Molecules and crystals passed our check of the changes between like cases, against measured or tabulated enthalpies, which include the vibrations that these energies lack. r²SCAN+rVV10's mean errors, with their shares of the enthalpies' mean size, were 0.17 eV (5%) for 19 sublimations of halides, 0.10 eV (9%) for 13 gaseous dimers and adducts, 0.31 eV (33%) for 9 gas reactions that each exchange two to four F for Cl (half of it from InF₃ alone) and 0.33 eV (35%) for 4 reactions that form gaseous acetylacetonates. In the first two groups its values mostly lie above the enthalpies. On r²SCAN+rVV10's structures the four shares were 4, 8, 50 and 52% in HSE06-D3(BJ); 11, 10, 39 and 46% in rev-vdW-DF2; 43, 42, 41 and 53% in RPBE; 4, 5, 35 and 24% in ωB97M-V.", "Energies are electronic ones, extrapolated to no smearing, with no zero-point, thermal or entropy terms and no spin–orbit coupling. They hold for this slab and coverage, and the slab's size wasn't varied for this case.", "These are differences between minima. No barrier was calculated, nor any decomposition of the ligands, and each gas is the one written molecule, though some would condense or form larger ones."], "values": [{"quantity": "energy to take up the last ligand from its acid", "definition": "[the starting surface] + H(Me₂amd) → [the surface with 1 Me₂amd on its Hf atom and 1 F fewer] + HF", "eV": {"r²SCAN+rVV10": -0.58, "HSE06-D3(BJ)": -0.64, "rev-vdW-DF2": -0.45, "RPBE": 0.35, "ωB97M-V": -0.63}, "agreement": "The 4 methods with dispersion agree on the sign, and span 0.19 eV, or 33% of r²SCAN+rVV10's value. RPBE, without dispersion, has the opposite sign to r²SCAN+rVV10."}, {"quantity": "energy for the atom to leave with its ligands", "definition": "[the surface with 1 Me₂amd on its Hf atom and 1 F fewer] → [the surface without its Hf atom and 4 F] + HfF₃(Me₂amd)", "eV": {"r²SCAN+rVV10": 3.74, "HSE06-D3(BJ)": 3.57, "rev-vdW-DF2": 3.04, "RPBE": 1.27, "ωB97M-V": 3.73}, "agreement": "The 4 methods with dispersion agree on the sign, and span 0.70 eV, or 19% of r²SCAN+rVV10's value. RPBE, without dispersion, has the same sign as r²SCAN+rVV10."}, {"quantity": "energy for the atom to leave as its plain halide", "definition": "[the starting surface] → [the surface without its Hf atom and 4 F] + HfF₄", "eV": {"r²SCAN+rVV10": 2.96, "HSE06-D3(BJ)": 2.79, "rev-vdW-DF2": 2.35, "RPBE": 1.16, "ωB97M-V": 2.95}, "agreement": "The 4 methods with dispersion agree on the sign, and span 0.61 eV, or 21% of r²SCAN+rVV10's value. RPBE, without dispersion, has the same sign as r²SCAN+rVV10."}, {"quantity": "energy of the whole removal from this site", "definition": "[the starting surface] + H(Me₂amd) → [the surface without its Hf atom and 4 F] + HfF₃(Me₂amd) + HF", "eV": {"r²SCAN+rVV10": 3.15, "HSE06-D3(BJ)": 2.93, "rev-vdW-DF2": 2.59, "RPBE": 1.62, "ωB97M-V": 3.1}, "agreement": "The 4 methods with dispersion agree on the sign, and span 0.56 eV, or 18% of r²SCAN+rVV10's value. RPBE, without dispersion, has the same sign as r²SCAN+rVV10."}, {"quantity": "energy of the whole removal from the bulk crystal", "definition": "[one Hf atom's share of the bulk crystal] + H(Me₂amd) → HfF₃(Me₂amd) + HF", "eV": {"r²SCAN+rVV10": 2.92, "HSE06-D3(BJ)": 2.52, "rev-vdW-DF2": 2.22, "RPBE": 0.94, "ωB97M-V": 2.92}, "agreement": "The 4 methods with dispersion agree on the sign, and span 0.70 eV, or 24% of r²SCAN+rVV10's value. RPBE, without dispersion, has the same sign as r²SCAN+rVV10."}], "states": {"about": "All of these are r²SCAN+rVV10's, unless a key names another method. An atom's number is its place in the cell, and a bonded neighbour is any atom within about 1.3 times the sum of the covalent radii. A slab's gap and edges are those of the whole thin slab at its k-points, surface states and underside included, so they aren't the material's own. Where a molecule has no bound empty level, its LUMO is a state of its box. The dipole is the whole cell's, and is positive where its positive end is on top. Numbers differ from state to state. Positions are those of the reacting atom, its ligands and their bonded neighbours, or of the atoms around a vacancy, with the vacuum along +z.", "each": [{"state": "the starting surface", "formula": "Hf₃₉F₁₅₆", "bonded_neighbours_Å": {"Hf13": "F174 1.88, F175 1.88, F153 2.07, F76 2.08, F77 2.09, F82 2.13"}, "bonds_that_tie_it_to_the_surface_Å": {"Hf13": [2.07, 2.08, 2.09, 2.13]}, "bader_charges_e": {"Hf13": 2.89}, "gap_eV": {"r²SCAN+rVV10": 6.02, "HSE06-D3(BJ)": 7.61}, "band_edges_from_the_vacuum_eV": {"r²SCAN+rVV10": {"highest_filled": -10.51, "lowest_empty": -4.49}, "HSE06-D3(BJ)": {"highest_filled": -11.7, "lowest_empty": -4.09}}, "dipole_e_Å": -0.11, "positions_Å": "Hf13 6.33 10.29 19.48; F76 5.63 12.05 18.63; F77 7.32 10.35 17.64; F82 4.81 9.64 18.13; F153 6.89 8.31 19.21; F174 7.81 11.00 20.38; F175 5.08 10.06 20.86"}, {"state": "the surface with 1 Me₂amd on its Hf atom and 1 F fewer", "formula": "Hf₃₉C₄H₉N₂F₁₅₅", "other_starts_relaxed_by_dft_lie_higher_by_eV": [0.01, 0.24], "bonded_neighbours_Å": {"Hf13": "F173 1.88, F174 2.13, F77 2.15, F76 2.17, F152 2.19, N199 2.15, N195 2.15, C197 2.59"}, "bonds_that_tie_it_to_the_surface_Å": {"Hf13": [2.13, 2.15, 2.17, 2.19]}, "ligands'_bonds_to_metal_atoms_Å": ["Me₂amd: N195–Hf13 2.15, C197–Hf13 2.59, N199–Hf13 2.15"], "rise_from_its_starting_place_Å": 0.07, "bader_charges_e": {"Hf13": 2.79, "N195": -1.35, "N199": -1.35, "sum over the ligands": -0.45}, "gap_eV": {"r²SCAN+rVV10": 2.38, "HSE06-D3(BJ)": 3.39}, "band_edges_from_the_vacuum_eV": {"r²SCAN+rVV10": {"highest_filled": -6.09, "lowest_empty": -3.71}, "HSE06-D3(BJ)": {"highest_filled": -6.69, "lowest_empty": -3.3}}, "dipole_e_Å": 0.66, "positions_Å": "Hf13 6.23 10.28 19.55; F76 5.63 12.09 18.51; F77 7.26 10.42 17.67; F152 6.99 8.30 19.03; F173 7.79 10.87 20.41; F174 4.78 9.62 18.14; N195 5.26 8.98 20.96; C196 5.05 7.57 21.21; C197 4.39 9.92 21.35; C198 3.20 9.65 22.20; N199 4.73 11.11 20.84; C200 4.02 12.33 21.14; H201 6.00 7.06 21.22; H202 4.57 7.41 22.18; H203 4.41 7.11 20.45; H204 2.61 10.55 22.36; H205 2.57 8.89 21.72; H206 3.52 9.25 23.16; H207 4.13 12.61 22.19; H208 2.95 12.25 20.91; H209 4.42 13.14 20.54"}, {"state": "H(Me₂amd)", "formula": "C₄H₁₀N₂", "other_starts_relaxed_by_dft_lie_higher_by_eV": [0.05], "bonded_neighbours_Å": {"H1": "N2 1.00"}, "bader_charges_e": {"H1": 0.39, "N6": -1.24}}, {"state": "HF", "formula": "HF", "bonded_neighbours_Å": {"H1": "F2 0.92"}, "bader_charges_e": {"H1": 0.72, "F2": -0.72}}, {"state": "the surface without its Hf atom and 4 F", "formula": "Hf₃₈F₁₅₂", "other_starts_relaxed_by_dft_lie_higher_by_eV": [0.0, 0.03, 0.03, 0.12], "bonded_neighbours_Å": {"F170": "Hf32 2.03, Hf9 2.42", "F75": "Hf35 2.17, Hf11 2.18", "Hf9": "8 F at 1.87 to 2.57", "Hf35": "F174 1.87, F149 2.04, F161 2.04, F155 2.13, F139 2.15, F75 2.17, F152 2.21", "Hf32": "F170 2.03, F152 2.04, F79 2.04, F80 2.07, F73 2.10, F154 2.11, F142 2.14", "F149": "Hf35 2.04, Hf20 2.21", "Hf20": "8 F at 1.90 to 2.27"}, "gap_eV": {"r²SCAN+rVV10": 6.05, "HSE06-D3(BJ)": 7.62}, "dipole_e_Å": 0.03, "positions_Å": "Hf9 4.80 12.93 17.19; Hf20 10.87 8.55 17.15; Hf32 4.08 8.89 16.50; Hf35 7.25 6.85 17.81; F75 7.18 8.93 17.17; F149 9.14 7.55 18.10; F170 4.79 10.53 17.47"}, {"state": "HfF₃(Me₂amd)", "formula": "HfC₄H₉N₂F₃", "bonded_neighbours_Å": {"Hf1": "F3 1.90, F2 1.90, F4 1.92, N5 2.16, N9 2.23, C7 2.65"}, "bader_charges_e": {"Hf1": 2.73, "F2": -0.71, "F3": -0.71, "F4": -0.72, "N5": -1.36, "N9": -1.36}, "homo_lumo_gap_eV": {"r²SCAN+rVV10": 4.19, "HSE06-D3(BJ)": 5.16}, "positions_Å": "Hf1 10.73 8.81 8.84; F2 11.01 8.86 10.72; F3 11.46 7.26 8.01; F4 11.91 10.19 8.23; N5 9.14 9.92 7.88; C6 8.92 11.10 7.09; C7 8.17 9.07 8.23; C8 6.75 9.27 7.82; N9 8.63 8.06 8.95; C10 7.80 7.00 9.46; H11 8.49 10.87 6.11; H12 8.24 11.81 7.59; H13 9.87 11.60 6.94; H14 6.10 8.49 8.20; H15 6.39 10.24 8.18; H16 6.67 9.30 6.73; H17 7.37 6.39 8.65; H18 6.98 7.37 10.08; H19 8.40 6.34 10.07"}, {"state": "HfF₄", "formula": "HfF₄", "bonded_neighbours_Å": {"Hf1": "F5 1.89, F2 1.89, F4 1.89, F3 1.89"}, "bader_charges_e": {"Hf1": 2.78, "F5": -0.69}}]}, "run_times": ["r²SCAN+rVV10 relaxation in our DFT code, with the learned potential PET-MAD choosing the steps, 14 runs (190 to 209 atoms): 114 to 1,067 s each on 16 vCPUs (AMD EPYC, Intel Xeon).", "r²SCAN+rVV10 single point in our DFT code, with a search for lower electronic states, 14 runs (190 to 209 atoms): 252 to 1,212 s each on 16 vCPUs (AMD EPYC, AMD EPYC 9755, Intel Xeon).", "search for low forms with the learned potential PET-MAD and D3(BJ), 6 runs (190 to 209 atoms): 3,311 to 8,924 s each on 16 vCPUs (AMD EPYC, Intel Xeon).", "rev-vdW-DF2 single point in our DFT code, with a search for lower electronic states, 4 runs (190 to 209 atoms): 109 to 539 s each on 16 vCPUs (AMD EPYC, Intel Xeon, Intel Xeon Platinum 8259CL).", "RPBE single point in our DFT code, with a search for lower electronic states, 4 runs (190 to 209 atoms): 140 to 309 s each on 16 vCPUs (Intel Xeon, Intel Xeon 6975P-C).", "HSE06-D3(BJ) single point in our DFT code, with a search for lower electronic states (195 atoms): 31 s on one H200.", "ωB97M-V single point in our DFT code, with a search for lower electronic states (195 atoms): 111 s on one H200.", "HSE06-D3(BJ) single point in our DFT code, with a search for lower electronic states, 3 runs (190 to 209 atoms): 33 to 40 s each on one H100.", "ωB97M-V single point in our DFT code, with a search for lower electronic states, 3 runs (190 to 209 atoms): 108 to 123 s each on one H100.", "search for a molecule's low forms with the learned potential OrbMol-v2, 4 runs (2 to 19 atoms): 16 to 80 s each on 8 vCPUs (AMD EPYC, Intel Xeon).", "r²SCAN+rVV10 relaxation of a molecule in our DFT code, with the learned potential OrbMol-v2 choosing the steps, 5 runs (2 to 19 atoms): 12 to 78 s each on 16 vCPUs (AMD EPYC).", "r²SCAN+rVV10 single point of a molecule in our DFT code, with a search for lower electronic states, 4 runs (2 to 16 atoms): 32 to 57 s each on 8 vCPUs (AMD EPYC).", "rev-vdW-DF2 single point of a molecule in our DFT code, with a search for lower electronic states, 3 runs (2 to 16 atoms): 18 to 47 s each on 8 vCPUs (AMD EPYC).", "RPBE single point of a molecule in our DFT code, with a search for lower electronic states, 3 runs (2 to 16 atoms): 9 to 29 s each on 8 vCPUs (AMD EPYC).", "HSE06-D3(BJ) single point of a molecule in our DFT code, with a search for lower electronic states (16 atoms): 27 s on 16 vCPUs (AMD EPYC).", "ωB97M-V single point of a molecule in our DFT code, with a search for lower electronic states (16 atoms): 129 s on 16 vCPUs (AMD EPYC).", "HSE06-D3(BJ) single point of a molecule in our DFT code, with a search for lower electronic states (2 atoms): 19 s on 8 vCPUs (AMD EPYC).", "ωB97M-V single point of a molecule in our DFT code, with a search for lower electronic states (2 atoms): 66 s on 8 vCPUs (AMD EPYC).", "r²SCAN+rVV10 single point of a molecule in our DFT code, with a search for lower electronic states (19 atoms): 91 s on 16 vCPUs (AMD EPYC).", "rev-vdW-DF2 single point of a molecule in our DFT code, with a search for lower electronic states (19 atoms): 46 s on 16 vCPUs (AMD EPYC).", "RPBE single point of a molecule in our DFT code, with a search for lower electronic states (19 atoms): 51 s on 16 vCPUs (AMD EPYC).", "HSE06-D3(BJ) single point of a molecule in our DFT code, with a search for lower electronic states, 2 runs (5 to 19 atoms): 11 to 15 s each on one H200.", "ωB97M-V single point of a molecule in our DFT code, with a search for lower electronic states (19 atoms): 29 s on one H200.", "ωB97M-V single point of a molecule in our DFT code, with a search for lower electronic states (5 atoms): 17 s on one H100.", "r²SCAN+rVV10 single point of the bulk crystal in our DFT code, with a search for lower electronic states (30 atoms): 32 s on 16 vCPUs (AMD EPYC).", "rev-vdW-DF2 single point of the bulk crystal in our DFT code, with a search for lower electronic states (30 atoms): 13 s on 16 vCPUs (AMD EPYC).", "RPBE single point of the bulk crystal in our DFT code, with a search for lower electronic states (30 atoms): 12 s on 16 vCPUs (AMD EPYC).", "HSE06-D3(BJ) single point of the bulk crystal in our DFT code, with a search for lower electronic states (30 atoms): 26 s on one H200.", "ωB97M-V single point of the bulk crystal in our DFT code, with a search for lower electronic states (30 atoms): 43 s on one H200."]}